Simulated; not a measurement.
{"formula": "Li6ZnI8", "space_group": "Fm-3m", "property": "effective masses", "method": {"name": "r²SCAN+rVV10 without spin–orbit coupling or phonons, as the bare bands' conductivity masses, averaged over each edge's carriers at 300 K", "program": "The DFT code and BoltzTraP2 26.3.1", "known_error": "In our tests against HSE06 with spin–orbit coupling, r²SCAN's mean masses were 8% off for the electrons of 12 semiconductors and 13% off for the holes of nine, which were mostly too light."}, "notes": ["The distance to the next band is the least at one k-point, among the states within 0.1 eV of the edge.", "Spin–orbit coupling on its heavy atoms can change the masses markedly.", "Coordinates of k are in the reciprocal axes of the conventional cell.", "The remaining notes are on the crystal's structure and ground state.", "The gap of a halide in r²SCAN+rVV10 is typically 25 to 35% too narrow, by our tests.", "With spin–orbit coupling a gap in r²SCAN+rVV10 is usually too narrow, so it needn't be nearer the real one than the gap without."], "caution": "Some of these results are doubtful; see the notes after them.", "structure": {"cell": {"a": 11.858}, "sites": [["Li", "24d", 0, 0.25, 0.25], ["Zn", "4a", 0, 0, 0], ["I", "8c", 0.25, 0.25, 0.25], ["I", "24e", 0.2418, 0, 0]], "relaxed_in": "r²SCAN+rVV10", "starting_structure": "a calculated one from the Open Quantum Materials Database"}, "values": {"electron_mass_mₑ": 0.4, "electron_density_of_states_mass_mₑ": 0.39, "effective_density_of_conduction_states_at_300_K_per_cm3": 6e+18, "conduction_bottom_at": "Γ", "distance_to_the_next_conduction_band_eV": 2.42, "hole_mass_mₑ": 1.1, "hole_density_of_states_mass_mₑ": 7.3, "effective_density_of_valence_states_at_300_K_per_cm3": 5e+20, "valence_top_at": "near k = (0.4, 0.4, 0)", "distance_to_the_next_valence_band_eV": 0.0}, "ground_state": {"method": "r²SCAN+rVV10", "program": "dft", "energy_above_hull_meV_per_atom": 24, "magnetic_order": "none"}, "notes_on_the_results": {"notes": ["With spin–orbit coupling the valence top is at Γ, so the holes' masses may differ from these."]}, "run_times": {"this_property": ["r²SCAN+rVV10 single point with band energies, 2 runs (15 atoms, 3×3×3 k-mesh): 6 s (bands at 1 k-point) and 18 s (bands at 10 k-points) on 4 vCPUs (Intel Xeon).", "r²SCAN+rVV10 single point with band energies, 5 runs (15 atoms, 3×3×3 k-mesh): from 10 s (bands at 65 k-points) to 26 s (bands at 320 k-points) on 16 vCPUs (Intel Xeon), summing to 94 s.", "BoltzTraP2, band interpolation and Boltzmann transport (15 atoms, 12 bands, 511 irreducible k-points): 9 s on 4 vCPUs (Intel Xeon).", "Together these used 27 vCPU-minutes."]}}